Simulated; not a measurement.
{"material": "amorphous C₆₂Si₃₈ at 2.567 g/cm³", "nominal_atomic_percent": {"C": 62.0, "Si": 38.0}, "how_its_cells_were_made": "Learned potentials (NEPs) cooled 6 melts of about 100 atoms (starting temperature 3700 to 4200 K) at 8.1 to 34 K/ps, at the stated density. Of several coolings of each, the amorphous one of lowest energy was annealed by the learned potential PET-MAD. The amorphous ones were 4 from NEP89 and 1 from the NEP fitted to PBEsol. VASP, in r²SCAN+rVV10 without spin, then relaxed each glass's atoms at 0 K. Springs hindered gas molecules from forming while it was hot. The density is an input. So fast a quench leaves far more dangling bonds than a real film has, and the composition may really crystallise or unmix.", "remarks": ["Some of these results are doubtful; see the notes after them."], "cells": 5, "density": {"method": "It's an input.", "g_per_cm3": 2.57}, "pressure": {"method": "The static pressure at that density, in r²SCAN+rVV10 by our DFT code.", "known_error": "It was within 1.5 GPa of VASP's in 19 films. It depends on the quench, and isn't a prediction of a deposited film's stress.", "gpa": -5.1}, "thermal_conductivity": {"method": "Calculated by the harmonic theory of Allen and Feldman, in r²SCAN+rVV10 without spin, by our plane-wave PAW DFT code. That relaxed each cell's atoms again at its volume, to 0.003 eV/Å, and found its force constants by perturbation theory, at 500 eV and the k-point (¼, ¼, ¼). They were interpolated to 4×4×4 wavevectors, with the long-ranged forces of the Born charges. Those forces are left out in cells 2, 3, 4 and 5, where the filled and empty levels at that k-point, which may be a defect's, lie within 0.5 eV, and the levels there are smeared by 0.05 eV. A mode's diffusivity sums its couplings to the others by the heat flux, and we gave that sum's delta function a Gaussian's standard deviation of 1.8 to 1.9 meV, which is four spacings of the lower half of the modes. The modes have Bose–Einstein statistics, and the structure is frozen at every temperature. Anharmonicity, the long free paths of sound waves, any electrons' heat and a film's interfaces are left out.", "known_error": "It failed its check, and can read far too low. For 17 films of silicon nitride, silicon and carbon at room temperature, it gave a median 0.7 of the measured value, and 0.4 to 1.0 for eight in ten. It told them apart no better than one constant does. Hydrogenated silicon came out at a third of the measured value, and a bulk diamond-like carbon at under a tenth. Three carbon films read 0.8 to 1.5 at room temperature, and 0.4 to 0.9 at 100 K.", "numerical_tests": "In tests on ten networks' cells, more k-points moved the value at 300 K by 1% or less, and the Born charges' forces by up to 3%. Twice the atoms raised silicon's by 11%. VASP's force constants, with our own sum, agreed within about 1% in one cell.", "cautions": ["Some of these results are doubtful; see the notes after them."], "at_300_k_w_per_m_k": 1.16, "its_standard_error_over_the_cells": 0.02, "by_cell_at_300_k_w_per_m_k": {"1": 1.14, "2": 1.22, "3": 1.15, "4": 1.11, "5": 1.2}, "thermal_diffusivity_at_300_k_mm2_per_s": 0.592, "by_temperature_w_per_m_k": {"100 K": 0.467, "150 K": 0.744, "200 K": 0.94, "250 K": 1.07, "300 K": 1.16, "400 K": 1.27, "500 K": 1.33, "600 K": 1.37}, "notes_on_the_results": {"cautions": ["In cell 1, halving or doubling the Gaussian changes the value at 300 K by 11%.", "In every cell, halving or doubling the Gaussian changes the value at 100 K by 17 to 24%."]}}, "minimum_thermal_conductivity": {"method": "Cahill and Pohl's formula, for comparison, with the speeds of sound from Voigt's averages of VASP's r²SCAN+rVV10 elastic constants. For those a learned potential proposed how the ions follow a strain.", "known_error": "For 17 films, the value at 300 K was a median 0.75 of the measured one, and 0.55 to 1.5 for eight in ten. It told them apart no better than one constant does.", "longitudinal_and_transverse_speeds_km_per_s": [10.1, 6.14], "at_300_k_w_per_m_k": 1.6, "at_high_temperature_w_per_m_k": 2.4}, "thermodynamics": {"method": "Our harmonic sums over the same r²SCAN+rVV10 modes of our DFT code, at constant volume.", "known_error": "They weren't checked against measurements. They leave out anharmonicity, expansion, the glass transition and the configurational entropy.", "heat_capacity_j_per_g_k": {"100 K": 0.172, "150 K": 0.344, "200 K": 0.507, "250 K": 0.648, "300 K": 0.766, "400 K": 0.941, "500 K": 1.06, "600 K": 1.13}, "vibrational_entropy_at_300_k_j_per_k_and_mole_of_atoms": 10.1, "zero_point_energy_mev_per_atom": 112.0}, "vibrations": {"method": "Our sums over the same harmonic r²SCAN+rVV10 modes and Allen–Feldman diffusivities of our DFT code, with the cells pooled. A participation ratio is 1 where all atoms share a mode's energy equally.", "known_error": "They weren't checked against measurements. In four cells of various glasses, VASP's wavenumbers agreed within about 5 cm⁻¹ (root mean square). So small a cell describes the lowest band poorly, and overstates a localised mode's participation ratio.", "columns": ["per cent of the modes", "their mean diffusivity in mm²/s", "per cent of the conductivity at 300 K", "their mean participation ratio at Γ", "per cent of the infrared intensity at Γ, by the Born charges of cell 1"], "by_wavenumber_per_cm": {"0 to 100": [0.8, 3.541, 8.0, 0.03, 0.0], "100 to 200": [5.9, 1.247, 21.4, 0.35, 1.0], "200 to 300": [11.9, 0.813, 26.0, 0.4, 2.5], "300 to 400": [14.0, 0.68, 23.0, 0.4, 3.7], "400 to 500": [11.6, 0.52, 12.7, 0.42, 5.2], "500 to 600": [10.8, 0.273, 5.2, 0.36, 12.3], "600 to 700": [10.2, 0.13, 1.9, 0.24, 18.7], "700 to 800": [10.6, 0.096, 1.2, 0.17, 24.9], "800 to 900": [8.0, 0.063, 0.5, 0.12, 14.6], "900 to 1000": [4.8, 0.036, 0.1, 0.07, 6.2], "1000 to 1100": [3.0, 0.014, 0.0, 0.06, 2.6], "1100 to 1200": [2.1, 0.011, 0.0, 0.06, 3.4], "1200 to 1300": [1.9, 0.014, 0.0, 0.06, 0.2], "1300 to 1400": [1.6, 0.008, 0.0, 0.04, 3.6], "1400 to 1500": [1.9, 0.008, 0.0, 0.04, 0.8], "1500 to 1600": [0.6, 0.002, 0.0, 0.03, 0.4], "1600 to 1700": [0.1, 0.0, 0.0, 0.05, 0.0], "1700 to 1800": [0.1, 0.0, 0.0, 0.02, 0.0], "1900 to 2000": [0.1, 0.0, 0.0, 0.02, 0.0], "2000 to 2100": [0.1, 0.0, 0.0, 0.02, 0.0]}}, "notes_on_the_results": {"remarks": ["1 of the 6 melts ended with crystallites or stacked layers, and is left out."]}, "run_times": ["r²SCAN+rVV10 relaxation, perturbation theory with a field and Allen–Feldman sums in our DFT code (100 atoms): 538 s on 16 vCPUs (AMD EPYC).", "r²SCAN+rVV10 relaxation, perturbation theory and Allen–Feldman sums in our DFT code, 4 runs (100 atoms): 401 to 500 s each on 16 vCPUs (AMD EPYC)."]}